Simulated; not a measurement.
{"fragment": "NH3", "formula": "H3N", "covered_by": "acac*, 3 in the cell, or 1.8 a nm²", "abbreviations": {"acac": "acetylacetonate, C5H7O2"}, "face": "Mo(321)", "about": "Part of a network of reactions for the thermal atomic layer deposition of Mo on itself. The slab was cut from the crystal at rev-vdW-DF2's lattice (a = 3.149 Å), and is 8.2 Å thick, with its lowest 45% of atoms held. It has narrow (110) terraces, between close-packed steps. In rev-vdW-DF2's tests of this slab with Cl, CO and an adatom, a finer k-mesh than the energies' moved an energy of adsorption by up to 0.02 eV (0.9%), a wider cell (where the site was the same) by 0.010 eV (0.5%), and more held layers by 0.007 eV (0.4%), where the percentages are of those energies' mean size.", "method": "Plane-wave PAW DFT in our DFT code. rev-vdW-DF2 made the structures and vibrations, from starts that learned potentials proposed, and r²SCAN+rVV10, optB88-vdW and RPBE are single points on those structures. optB88-vdW is close kin to rev-vdW-DF2, so their agreement shows little. RPBE has no dispersion, so it binds large fragments too weakly, to the slab and to each other. A star marks what is adsorbed. Energies are electronic, with no zero-point energy unless they say so. PET-MAD ran with D3 dispersion. The slab is Mo99, with its lowest 45 atoms held, in a cell of 1.67 nm² by 27.5 Å, with a dipole correction. Its k-mesh is 2×2 shifted for structures and 2×2 shifted for energies, which are extrapolated from a Gaussian smearing of 0.2 eV. Each energy had a search for lower electronic states. rev-vdW-DF2's also tested for a magnet, and the other methods have spin only where it found one. In a bond or a structure the slab's atoms are marked (s) and the layer's (l), and z is from the slab's highest atom under the layer alone. Atoms count as bonded within 1.22 times the sum of their covalent radii plus 0.1 Å, and hollows of different stacking aren't told apart. Wavenumbers are with the slab held still, so by the reduced mass the stretch of a bond to one of its atoms is too low, by up to about half where that atom is much the lighter. The layer is held still too, so the stretch of a heavy atom's bond to one of its light atoms can be several times too low. The layer's copies are spectators, and whatever the equation names is added to them. Every structure has that same count, which stay whole on the slab but are arranged anew, and its energy is taken against the layer alone, as its own search arranged it, which needn't be the lowest way. What is added can squeeze the spectators into the rest of a small cell, which can cost more than on a wide face at this coverage. Only a metal atom that is added, bare or in a complex, may bond to spectators, and not if one of its ligands is their like. Any other bond to one counts as another species, and so as another step. Whether such a layer would form, or last at a process's temperature, isn't tested here.", "the_layer_alone_in_rev-vdW-DF2": {"copies_by_their_bonds": {"C to 1 Mo; C to 2 Mo (×2); O to 2 Mo (×2)": 2, "O to 2 Mo (×2)": 1}}, "known_errors": ["Against 9 binding energies of H, O and small molecules on Ru, Rh and Ir, derived from measurements, the mean absolute error was 0.33 eV (29% of the mean size) in rev-vdW-DF2, 0.49 (43%) in r²SCAN+rVV10, 0.33 (29%) in optB88-vdW and 0.29 (25%) in RPBE. In rev-vdW-DF2, all of them were too strong. RPBE's error is mostly that of NH₃ and two alkanes, which it binds too weakly or not at all. In rev-vdW-DF2, 7 differences between them of over 0.2 eV (0.61 on average) were 25% off, and 100% had the right sign. So rev-vdW-DF2 missed our pass mark (0.2 eV and 25%, with differences under 50% off and 85% right in sign). Trends between faces are barely tested. No measured case had a halogen, a precursor or a large ligand, or was on Mo or a compound.", "That check is of clean faces. Among spectators only two values were checked, water's binding among O on Ru and CO's barrier to burning among O on Rh (with 0.44 of a layer, against the measured 0.5), and the mean absolute error was 0.18 eV (20% of the mean size) in rev-vdW-DF2, 0.33 (37%) in r²SCAN+rVV10, 0.18 (21%) in optB88-vdW and 0.27 (30%) in RPBE. These are too few for a pass.", "A lower arrangement may exist. A fragment that is no step's reactant has seldom had such a start.", "Of 161 random states and tops on covered faces, a search twice as long from another seed found one lower by over 0.1 eV for 29 (18%), by 1.12 eV at most, and only a higher one for 25. It found one for 1 of the 2 that had none.", "In 14 random cases with no spin in the narrower cells, VASP's r²SCAN+rVV10 gave the saddles' heights over their two ends within 0.008 eV of this program's on average (1.0% of their mean size), and 0.04 eV at worst."], "search": "The learned potential PET-MAD relaxed 65 starts, and then 48 changes to the lowest. Another learned potential relaxed the lowest again. DFT relaxed 3 of the proposed structures.", "reaction": "NH3(g) → NH3*", "its_energy_eV": {"covered": {"rev-vdW-DF2": -1.16, "r²SCAN+rVV10": -1.26, "optB88-vdW": -1.18, "RPBE": -0.72, "range": "0.54 eV, 50% of their mean size (0.10 eV without RPBE)", "signs": "agree"}, "clean": {"rev-vdW-DF2": -1.19, "r²SCAN+rVV10": -1.3, "optB88-vdW": -1.19, "RPBE": -0.76}}, "rise_from_the_clean_face_eV": {"rev-vdW-DF2": 0.02, "r²SCAN+rVV10": 0.03, "optB88-vdW": 0.01, "RPBE": 0.04, "range": "0.03 eV, of values near zero (0.02 eV without RPBE)", "signs": "too near zero to tell"}, "in_rev-vdW-DF2": {"bonded": "N to 1 Mo", "bonded_on_the_clean_face": "N to 1 Mo", "bonds_to_the_slab_Å": {"N1–Mo(s)": [2.29]}, "own_bonds_Å": {"N1–H2": 1.03, "N1–H3": 1.03, "N1–H4": 1.03}, "bader_charge_e": 0.04, "bader_charges_e": {"N1": -1.09, "H2": 0.37, "H3": 0.39, "H4": 0.37}, "work_function_eV": {"the_layer_alone": 3.55, "with_it": 3.25}, "wavenumbers_cm-1": "60 97 110 314 519 530 1143 1571 1575 3268 3381 3422", "to_the_nearest_spectators_Å": ["H2–H(l) 3.12", "H4–O(l) 3.43", "H3–O(l) 5.29"], "structure_Å": "N1 0.00 0.00 1.97; H2 0.67 0.53 2.54; H3 -0.76 0.64 1.69; H4 -0.41 -0.74 2.55; Mo(s) 0.88 -0.59 -0.06; H(l) 3.31 -1.13 2.47; O(l) -2.47 -3.24 1.44; O(l) -2.22 5.72 1.52"}, "notes": ["Some of the clean face's values are from a cell of another width."], "run_times": ["a search for a fragment's layers with the learned potential PET-MAD (225 atoms): 10,186 s on 16 vCPUs (AMD EPYC).", "anneals by molecular dynamics, and relaxations with a learned potential, and not DFT (141 atoms): 88 s on one shared H100.", "relaxations with a learned potential, and not DFT, 2 runs (141 to 145 atoms): 2 to 3 s each on one shared H100.", "rev-vdW-DF2 relaxation of a slab in our DFT code, 7 runs (141 to 145 atoms): 270 to 984 s each on 16 vCPUs (AMD EPYC, Intel Xeon).", "rev-vdW-DF2 single point on a slab in our DFT code, with a search for lower electronic states, 4 runs (141 to 145 atoms): 96 to 1,023 s each on 16 vCPUs (AMD EPYC, Intel Xeon).", "a search for a fragment's poses with the learned potential PET-MAD (103 atoms): 135 s on 16 vCPUs (Intel Xeon).", "a search for a fragment's poses among spectators with the learned potential PET-MAD (145 atoms): 941 s on 16 vCPUs (Intel Xeon).", "r²SCAN+rVV10 single point on a slab in our DFT code, with a search for lower electronic states, 2 runs (141 to 145 atoms): 310 to 347 s each on 16 vCPUs (AMD EPYC).", "optB88-vdW single point on a slab in our DFT code, with a search for lower electronic states, 2 runs (141 to 145 atoms): 86 to 267 s each on 16 vCPUs (AMD EPYC).", "RPBE single point on a slab in our DFT code, with a search for lower electronic states, 2 runs (141 to 145 atoms): 74 to 85 s each on 16 vCPUs (AMD EPYC, Intel Xeon).", "rev-vdW-DF2 force constants of an adsorbate by finite differences in our DFT code (145 atoms): 894 s on 16 vCPUs (AMD EPYC)."]}